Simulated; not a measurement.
{"formula": "VTe2", "space_group": "P6_3/mmc", "property": "plasma frequency and Fermi velocity", "method": {"name": "r²SCAN+rVV10", "program": "The DFT code and BoltzTraP2 26.3.1", "known_error": "In our tests on 28 metals, its plasma frequencies missed the measured ones by 13% in the median and were mostly too high, most of all in the magnets Fe and FeSn, at 1.7 and 2.6 times the measured."}, "notes": ["BoltzTraP2 interpolated the bands from 111 irreducible k-points. The sums over the Fermi surface are at 300 K, without spin–orbit coupling. The plasma frequency is Drude's, unscreened. All electrons are taken to have one mean free path λ, which isn't calculated. Correlations that make electrons heavier are left out.", "These are the figures of the magnetic order that is given, and can change much with that order.", "The remaining notes are on the crystal's structure and ground state.", "r²SCAN+rVV10 can give a metal moments that are too large, or that the real one lacks, and can choose the wrong order."], "caution": "The crystal's structure or ground state is in some doubt; see the notes after the results.", "structure": {"cell": {"a": 3.665, "c": 13.235}, "sites": [["V", "2b", 0, 0, 0.25], ["Te", "4f", "1/3", "2/3", 0.1216]], "relaxed_in": "r²SCAN+rVV10", "starting_structure": "a calculated one from the Alexandria database"}, "values": {"plasma_frequency_eV": 1.68, "rms_fermi_velocity_1e5_m_per_s": 2.76, "resistivity_times_mean_free_path_1e-16_ohm_m2": 54.7, "lowest_plasma_frequency_eV": 1.5, "highest_plasma_frequency_eV": 1.98, "resistivity_times_mean_free_path_along_best_axis_1e-16_ohm_m2": 52.6, "resistivity_times_mean_free_path_along_worst_axis_1e-16_ohm_m2": 59.4}, "ground_state": {"method": "r²SCAN+rVV10", "program": "dft", "energy_above_hull_meV_per_atom": 139, "magnetic_order": "antiferromagnetic"}, "notes_on_the_results": {"notes": ["The plasma frequency is 1.50 eV in the ab plane and 1.98 along c, with a root mean square of 1.68. On their own k-mesh, these sums have 0.36 states per eV and atom at the Fermi level.", "The resistivity times λ is 52.6 × 10⁻¹⁶ Ω m² in the ab plane and 59.4 along c, with a harmonic mean of 54.7.", "The remaining notes are on the crystal's structure and ground state.", "The crystal lies 139 meV per atom above another structure of this formula, one built by analogy with a form of MnTe₂, in space group Pa-3.", "Another structure of this formula, one from the Materials Project in space group P-3m1, lies 35 meV per atom below the crystal.", "The V ions lie on a symmetry axis and, by a rough count from the net moment, may have their d level partly filled, and no run started from a Jahn–Teller distortion that alternates from ion to ion. So r²SCAN+rVV10 could have missed a gap that needs such a distortion, or an order of the orbitals or charges."]}, "run_times": {"this_property": ["r²SCAN+rVV10 single point with band energies, 3 runs (6 atoms, 784 k-points, spin-polarised): from 13 s (bands at 111 k-points) to 20 s (bands at 320 k-points) on 16 vCPUs (AMD EPYC), summing to 47 s.", "BoltzTraP2, band interpolation and Boltzmann transport, 2 runs (6 atoms, 12 bands): 4 s (63 irreducible k-points) and 4 s (111 irreducible k-points) on 4 vCPUs (AMD EPYC).", "Together these used 13 vCPU-minutes."]}}